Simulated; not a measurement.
{"formula": "CsHoZnTe3", "space_group": "Cmcm", "property": "point defect", "of": {"defect": "interstitial H"}, "method": {"name": "r²SCAN+rVV10 supercell at one k-point, searched from several starting structures in PBEsol, corrected for its size, and set against HSE06's band edges", "program": "VASP 6.6.1, with our DFT code for the band edges and the permittivity, and pydefect 0.10.1 for the correction", "known_error": "Hydrogen's levels were 0.07 eV from measured ones on average in eight semiconductors; formation energies were 0.5 eV off for Schottky and Frenkel pairs, nearly all in halides, and a like calculation of neutral oxygen vacancies was 0.8 eV off."}, "notes": ["Charges from +1 to −1 were calculated, in a supercell of 48 atoms whose images lie 10.6 Å apart. There, at one mean-value k-point, away from Γ, VASP relaxed twelve defect structures with PBEsol, and then, with r²SCAN+rVV10, the best at each charge that the defect held. A relaxation stops, often at its first step in the second functional, once it is predicted to gain under 4 meV more in the first or 8 meV in the second, and that gain is counted. One that runs out of steps may have up to 50 meV left. The size correction (after Kumagai and Oba) uses a static permittivity of 7.1 to 13.7 by axis.", "H₂ is taken as no richer than at 1000 K and 1 bar, and all else is at 0 K.", "Only its likeliest places were calculated, so a lower one may have been missed. Only the nearest neighbours are listed, so longer bonds may be left out.", "The remaining notes are on the crystal's structure and ground state.", "Ho is calculated as trivalent, with its 4f electrons held in the core, so their moment and levels are left out. Its PAW file is pslibrary's, regenerated with an added f projector that was set by agreement with VASP.", "The gap in r²SCAN+rVV10 is typically 20 to 30% too narrow, by our tests.", "With spin–orbit coupling a gap in r²SCAN+rVV10 is usually too narrow, so it needn't be nearer the real one than the gap without.", "The ground state's values with spin–orbit coupling are our DFT code's without it, plus the changes that VASP finds in r²SCAN, since our DFT code can't add it with our PAW files that hold 4f electrons in the core."], "caution": "Some of these results are doubtful; see the notes after them.", "values": {"host_band_gap_eV": 2.07, "stable_charges": [1, -1], "further_charges_may_be_stable": true, "transition_levels": [{"charges": "+1/-1", "above_valence_band_eV": 0.9, "below_conduction_band_eV": 1.17}], "formation_energy_with_fermi_level_at_valence_band_top_eV": {"+1": 1.17, "-1": 2.97}, "formation_energy_with_fermi_level_in_mid_gap_eV": 1.93, "growth_for_these_energies": {"favours_the_defect": "most", "chemical_potentials_from_elements_at_0_K_eV": {"H": -0.71}, "in_equilibrium_with": ["H₂ gas at 1000 K and 1 bar"]}}, "structure": {"cell": {"a": 4.364, "b": 16.744, "c": 11.568}, "sites": [["Cs", "4c", 0, 0.2554, 0.25], ["Ho", "4a", 0, 0, 0], ["Zn", "4c", 0, 0.5402, 0.25], ["Te", "4c", 0, 0.9419, 0.25], ["Te", "8f", 0, 0.3775, 0.5562]], "relaxed_in": "r²SCAN+rVV10", "starting_structure": "a measured one from the Crystallography Open Database"}, "ground_state": {"method": "r²SCAN+rVV10", "program": "our DFT code", "energy_above_hull_meV_per_atom": 0, "magnetic_order_without_4f_moments": "none"}, "notes_on_the_results": {"notes": ["Aligned by the mean electrostatic potential, HSE06's valence-band top lies 0.22 eV below r²SCAN+rVV10's, and its conduction-band bottom 0.15 eV above r²SCAN+rVV10's, whose gap is 1.70 eV with the supercell's settings. These values leave out spin–orbit coupling, which narrows the ground state's gap by 0.23 eV. The 4f electrons of Ho are held in the core, so any band edge, level or trapping that they would bring is left out. Unless it is said below, a deep level stays put while those edges move, so its depth changes by that edge's shift.", "The level (+1/−1) is where those two charges cross, but the charge 0 may be stable between them, since the search for a trapped hole found only one that has at most a quarter of its orbital on any one atom, and whose depth this method can't give. Such a carrier can still be a small polaron that one atom shares with its neighbours. By r²SCAN or r²SCAN+rVV10, with the self-interaction taken out, most that we examined had over two thirds of their orbital on seven atoms. The charge of +1 may not be stable at all, since the state at a charge of 0 may lie lower.", "At a charge of +1, it has 1 Te at 1.69 Å. At a charge of −1, it has 1 Zn at 1.68 Å and 1 Ho at 2.17 Å, and one Zn atom has moved 0.9 Å towards it.", "These further numbers aren't settled. A state at a charge of 0 isn't counted, since a carrier might trap itself more deeply. If it is counted, then by r²SCAN+rVV10's own states, at +1, 0 and −1, the metastable (0/−1) lies 0.34 eV above the valence-band top. At a charge of 0 the search for a trapped hole found one that is bound by 0.64 eV, but only 23% of it lies on its leading atom. The distortion that traps the hole costs 1.01 eV, so that its light would peak at 0.42 eV.", "The remaining notes are on the crystal's structure and ground state.", "The ground state's band edges weren't searched for again with spin–orbit coupling, so its gap with that may be too wide."]}, "run_times": {"this_property": ["Our DFT code, r²SCAN single point, 2 runs (12 atoms): 16 s (24 k-points) and 21 s (120 k-points) on 4 vCPUs (AMD EPYC).", "Our DFT code, r²SCAN single point with band energies (12 atoms, 24 k-points, bands at 49 k-points): 11 s on 16 vCPUs (Intel Xeon).", "Our DFT code, r²SCAN single point with band energies (12 atoms, 24 k-points, bands at 8 k-points): 17 s on 4 vCPUs (AMD EPYC).", "Our DFT code, HSE06 single point with band energies (12 atoms, 24 k-points, bands at 1 k-point): 3.4 min on 16 vCPUs (AMD EPYC).", "Our DFT code, r²SCAN single point with band energies (12 atoms, 81 k-points, bands at 4 k-points): 23 s on 4 vCPUs (AMD EPYC).", "Our DFT code, r²SCAN DFPT Γ-point phonons, permittivity and Born charges with their ground state (12 atoms, 48 k-points, 768-point k-mesh for the field's response in a reduced basis): 18 min on 16 vCPUs (AMD EPYC).", "pydefect, finite-size charge corrections, 21 runs: 2 to 4 s each on 4 vCPUs, summing to 53 s.", "Its runs, timed or not, include those on the perfect crystal, and any on an element, but not those behind its hull of competing phases."]}}